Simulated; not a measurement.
{"formula": "Nb3S5", "space_group": "P1", "property": "Seebeck coefficient against doping and temperature", "of": {"carriers": "electrons"}, "method": {"name": "Boltzmann equation at a constant relaxation time, on HSE06's bands with spin–orbit coupling, as our own script fitted them to its levels and r²SCAN's", "program": "The DFT code and BoltzTraP2 26.3.1", "known_error": "In our tests on five undoped semimetals at 300 K, it had the wrong sign in two, and missed the measured coefficients by 8 to 79 μV/K, while it gave another, Fe₂VAl, a false gap of about 1 eV. In later tests with the DFT code on ScAs and WSi₂, whose bands overlap by over 1 eV, it had the right signs, and missed their small coefficients by up to 7 μV/K. Our only test on a doped crystal whose bands overlap by over 0.1 eV in r²SCAN was Cu₃SbSe₄, which is really a semiconductor, and there it missed measured coefficients by up to 370 μV/K."}, "notes": ["BoltzTraP2 interpolated the bands from 507 k-points that symmetry leaves distinct, and misses further points near the edges by about 3 meV.", "Each mass is that of one parabolic band with as many electrons and the same conductivity or Seebeck coefficient. Those are of the electrons alone, and count the undoped crystal's own among them.", "The values without an axis are for grains of all orientations side by side. In so low a symmetry the axes are the conductivity's principal ones, which are found anew at each doping and temperature.", "While one sign of carrier conducts, the coefficient depends on how the relaxation time changes with energy, and not on its length. The second set of values has scattering in proportion to the density of states, which in doped crystals missed measurements by more, nearly always falling short, and sometimes had the wrong sign. Among undoped semimetals it had the measured sign in CoSi, NbP, NbAs, TaAs and ScAs, but on r²SCAN's bands not in Fe₂VAl.", "Doping only moves the Fermi level in the static crystal's bands, which is crude at 10²¹ per cm³. Phonon drag and polarons are left out, and whether the crystal can be so doped or so heated isn't calculated."], "caution": "Some of these results are doubtful; see the notes after them.", "structure": {"cell": {"a": 5.837, "b": 7.149, "c": 7.919, "alpha": 108, "beta": 97.22, "gamma": 105.69}, "sites": [["Nb", "1a", 0, 0, 0], ["Nb", "1a", 0.0749, 0.3158, 0.7797], ["Nb", "1a", 0.198, 0.3944, 0.4002], ["Nb", "1a", 0.4052, 0.7924, 0.7971], ["Nb", "1a", 0.5998, 0.1948, 0.1931], ["Nb", "1a", 0.8027, 0.5901, 0.5963], ["S", "1a", 0.0358, 0.6514, 0.9101], ["S", "1a", 0.1035, 0.9506, 0.6919], ["S", "1a", 0.2344, 0.0426, 0.2971], ["S", "1a", 0.3026, 0.3556, 0.0934], ["S", "1a", 0.4515, 0.4376, 0.7014], ["S", "1a", 0.5008, 0.7468, 0.4949], ["S", "1a", 0.6345, 0.8435, 0.0995], ["S", "1a", 0.7029, 0.1535, 0.8904], ["S", "1a", 0.8197, 0.224, 0.4875], ["S", "1a", 0.9032, 0.5509, 0.2964]], "relaxed_in": "r²SCAN", "starting_structure": "a calculated one from the Materials Project"}, "values": {"net_doping_per_cm3": [1e+18, 1e+19, 1e+20, 1e+21], "seebeck_coefficient_microvolt_per_K": {"300 K": [8, -10, -93, -30], "600 K": [15, 8, -55, -52], "900 K": [32, 29, -3, -61]}, "seebeck_coefficient_with_scattering_by_density_of_states_microvolt_per_K": {"300 K": [31, 28, 0, -8], "600 K": [47, 46, 33, 2], "900 K": [58, 58, 54, 24]}, "seebeck_coefficient_by_axis_microvolt_per_K": {"best conducting": {"300 K": [31, 8, -84, -36], "600 K": [20, 13, -63, -63], "900 K": [33, 29, -8, -72]}, "second": {"300 K": [-54, -64, -112, -20], "600 K": [-8, -15, -63, -36], "900 K": [27, 24, -4, -46]}, "third": {"300 K": [52, 40, -76, -24], "600 K": [40, 35, -20, -46], "900 K": [37, 35, 12, -55]}}, "conductivity_over_relaxation_time_1e18_per_ohm_m_s": {"300 K": [3.4, 3.4, 5.3, 24], "600 K": [6.6, 6.6, 7.0, 21], "900 K": [10, 10, 10, 18]}, "conductivity_over_relaxation_time_by_axis_1e18_per_ohm_m_s": {"best conducting": {"300 K": [4.5, 4.4, 7.3, 40], "600 K": [9.1, 9.0, 9.5, 35], "900 K": [15, 15, 14, 29]}, "second": {"300 K": [3.3, 3.5, 6.0, 21], "600 K": [6.5, 6.6, 7.5, 18], "900 K": [9.8, 9.8, 9.8, 16]}, "third": {"300 K": [2.3, 2.2, 2.5, 12], "600 K": [4.2, 4.1, 4.0, 10], "900 K": [5.9, 5.9, 5.7, 8.7]}}, "undoped_seebeck_coefficient_microvolt_per_K": {"300 K": 10, "600 K": 16, "900 K": 32}, "undoped_seebeck_coefficient_with_scattering_by_density_of_states_microvolt_per_K": {"300 K": 31, "600 K": 47, "900 K": 58}, "undoped_seebeck_coefficient_by_axis_microvolt_per_K": {"best conducting": {"300 K": 33, "600 K": 21, "900 K": 33}, "second": {"300 K": -53, "600 K": -7, "900 K": 27}, "third": {"300 K": 54, "600 K": 41, "900 K": 37}}, "undoped_conductivity_over_relaxation_time_1e18_per_ohm_m_s": {"300 K": 3.4, "600 K": 6.6, "900 K": 10}, "undoped_conductivity_over_relaxation_time_by_axis_1e18_per_ohm_m_s": {"best conducting": {"300 K": 4.5, "600 K": 9.1, "900 K": 15}, "second": {"300 K": 3.3, "600 K": 6.5, "900 K": 9.8}, "third": {"300 K": 2.4, "600 K": 4.2, "900 K": 5.9}}, "undoped_carriers_of_each_sign_per_cm3": {"300 K": 2.5e+19, "600 K": 7e+19, "900 K": 1.4e+20}, "fermi_level_above_the_conduction_band_bottom_eV": {"300 K": [0.03, 0.04, 0.09, 0.25], "600 K": [0.02, 0.02, 0.06, 0.24], "900 K": [0.0, 0.01, 0.03, 0.21]}, "conductivity_mass_in_electron_masses": {"300 K": [0.5, 0.51, 0.6, 1.2], "600 K": [0.75, 0.75, 0.8, 1.4], "900 K": [1.1, 1.1, 1.1, 1.7]}, "seebeck_mass_in_electron_masses": {"300 K": [0.84, 0.85, 1.0, 0.99], "600 K": [1.1, 1.1, 1.1, 0.93], "900 K": [1.1, 1.1, 1.1, 0.93]}, "highest_power_factor_over_relaxation_time_1e10_W_per_m_K2_s": {"300 K": 6.9, "600 K": 11, "900 K": 7.4}, "doping_at_that_power_factor_per_cm3": {"300 K": 3e+20, "600 K": 4e+20, "900 K": 7e+20}, "seebeck_coefficient_at_that_power_factor_microvolt_per_K": {"300 K": -82, "600 K": -90, "900 K": -70}, "overlap_of_these_bands_eV": 0.09}, "ground_state": {"method": "r²SCAN", "program": "dft", "energy_above_hull_meV_per_atom": 0, "magnetic_order": "none"}, "notes_on_the_results": {"notes": ["The bands are r²SCAN's, corrected by a fit to HSE06's own levels at 52 k-points. Near the edges the fit misses a point that is left out of it by about 11 meV, on average.", "The bands have an overlap of 0.09 eV, against an overlap of 0.09 eV in r²SCAN with spin–orbit coupling. A narrow gap or an overlap can change much with the method, and these results with it. HSE06 was made self-consistent on a thin k-mesh, which can widen a narrow gap by about 0.05 eV.", "Within 0.3 eV of their bottom, the conduction bands have minima at a point near k = (0.01, 0.32, −0.6) (2 valleys, with one spin) and at a point near k = (0, 0.32, −0.6) (2 valleys, with one spin, 0.04 eV higher). Here k is in the reciprocal axes of the conventional cell. Valleys with a barrier of under 15 meV between them count as one. Where the coupling parts the spins, a valley that is named for a point may lie beside it.", "If the real crystal has a gap, even HSE06 may leave it too narrow or closed, since the structure was relaxed without one, which can move the bonds that set it.", "The undoped crystal's own electrons and holes change the coefficient by 10 μV/K or more up to 10²⁰ per cm³ at 300 K, up to 10²⁰ at 600 K and up to 10²¹ at 900 K, and the second set's often at heavier doping and lower temperature too. Those values, of which some even have their sign reversed, hang on the overlap, and on giving electrons and holes the same relaxation time.", "The undoped values hang on the overlap, and the coefficient above all on the assumption that electrons and holes have the same relaxation time.", "The highest power factor is sought among the dopings of 10¹⁷ to 10²¹ per cm³ that give the coefficient the carriers' own sign, and leave the Fermi level within 0.5 eV of the overlap. At 300, 600 and 900 K its coefficient is under 100 μV/K in size, so the carriers' own conduction of heat would leave a poor thermoelectric.", "The remaining notes are on the crystal's structure and ground state.", "The ground state's bands, in r²SCAN, touch or overlap only slightly, and that functional can close a real gap."]}, "run_times": {"this_property": ["r²SCAN+SOC single point with band energies, 9 runs (16 atoms, 210 k-points): from 94 s (bands at 10 k-points) to 3.9 min (bands at 102 k-points) on 16 vCPUs (AMD EPYC), summing to 21 min.", "Gaussian-process model of a hybrid's correction to the bands, 4 runs: 3 to 4 s each on 4 vCPUs (AMD EPYC), summing to 15 s.", "HSE06+SOC single point with band energies, 4 runs (16 atoms, 18 k-points, light settings): from 4.8 min (bands at 9 k-points) to 10 min (bands at 12 k-points) on 16 vCPUs (AMD EPYC), summing to 25 min.", "BoltzTraP2, band interpolation and Boltzmann transport (16 atoms, 18 bands, 507 irreducible k-points): 7 s on 4 vCPUs (AMD EPYC).", "BoltzTraP2, band interpolation and search for valleys (16 atoms, 18 bands, 507 irreducible k-points): 5 s on 4 vCPUs (AMD EPYC).", "Together these used 12 vCPU-hours."]}}